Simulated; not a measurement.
{"series": "Loss of a proton from Cd(II) with 1 × L, at a net charge of −1", "what_changes": "the ligand L", "about": "These values are gathered from the members' own records, and the series may have further members that aren't given here. A pair of members is compared in the methods that have both. The methods disagree on it if two put it in opposite orders, each by more than any stated margin, and it's otherwise too close to tell if one is within that margin. Signs are counted likewise. A percentage is null where the mean size is within the margin. Agreement between methods doesn't show that they're right.", "quantities": [{"quantity": "pKa, with 12 outer waters", "methods_and_checks": ["Single points in def2-TZVPD and SMD water, with any CCSD(T) in a local approximation (DLPNO) and near its basis limit, on B3LYP-D4's structures and vibrations of the lowest forms that a learned potential proposed, at 25 °C. Any CCSD(T) has ωB97M-V's outer waters. All methods share their arrangements, which scatter by about 6 kJ/mol a solute, so small differences between members may be chance. Against 183 pKa values of complexes and oxoacids that were measured, or follow from measured constants, ωB97M-V's values with 12 outer waters were 1.6 powers of ten off on average (26% of their mean size), with a mean error of −0.3. The other methods' average misses were: PBE0-D3(BJ) 2.2, r²SCAN-D4 2.6, CCSD(T) 2.1 (on 81). Between like-charged cases that differ only in the ion or the ligand, the 1548 changes were off by 55% of their measured mean size, and 90% of the 1221 of a power of ten or more had the right sign. Within one oxidation state, the 563 changes were off by 80% of their measured mean size, and 85% of the 362 of a power of ten or more had the right sign. The check of ωB97M-V, whose marks were 2 powers of ten, 50% and 85%, was missed. "], "members": [{"member": "1-hydroxyethane-1,1-diphosphonate", "note": "[Cd(C₂H₅O₇P₂)(H₂O)₄]⁻ ⇌ [Cd(C₂H₄O₇P₂)(H₂O)₄]²⁻ + H⁺.", "ωB97M-V": 7.8, "PBE0-D3(BJ)": 8.0, "r²SCAN-D4": 7.3}, {"member": "citrate", "note": "[Cd(C₆H₅O₇)(H₂O)₅]⁻ ⇌ [Cd(C₆H₅O₇)(OH)(H₂O)₂]²⁻ + 2 H₂O + H⁺.", "ωB97M-V": 11.9, "PBE0-D3(BJ)": 7.7, "r²SCAN-D4": 9.1}], "agreement": {"margin": 0.5, "all methods": {"on_each_member's_sign": {"agree": 2, "disagree": 0}, "on_each_pair's_order": {"agree": 0, "disagree": 0, "too_close_to_tell": 1}}, "PBE0-D3(BJ) against ωB97M-V": {"on_each_member's_sign": {"agree": 2, "disagree": 0}, "on_each_pair's_order": {"agree": 0, "disagree": 0, "too_close_to_tell": 1}, "mean_difference": -2.0, "mean_absolute_difference_as_percent_of_the_mean_size": 22.3, "mean_absolute_difference_in_changes_between_members_as_percent_of_their_mean_size": 107.3}, "r²SCAN-D4 against ωB97M-V": {"on_each_member's_sign": {"agree": 2, "disagree": 0}, "on_each_pair's_order": {"agree": 1, "disagree": 0}, "mean_difference": -1.65, "mean_absolute_difference_as_percent_of_the_mean_size": 16.8, "mean_absolute_difference_in_changes_between_members_as_percent_of_their_mean_size": 56.1}}}, {"quantity": "pKa, with no outer waters", "methods_and_checks": ["Single points in def2-TZVPD and SMD water, with any CCSD(T) in a local approximation (DLPNO) and near its basis limit, on B3LYP-D4's structures and vibrations of the lowest forms that a learned potential proposed, at 25 °C. Each species' form was chosen by ωB97M-V, allowing for outer waters, and so needn't be its lowest without them, or in another method. Against 184 pKa values of complexes and oxoacids that were measured, or follow from measured constants, ωB97M-V's values with no outer waters were 3.7 powers of ten off on average (61% of their mean size), with a mean error of −1.6. The other methods' average misses were: PBE0-D3(BJ) 3.7, r²SCAN-D4 3.6, LC-ωPBE-D3(BJ) 3.8, CCSD(T) 4.3 (on 98). Between like-charged cases that differ only in the ion or the ligand, the 1583 changes were off by 91% of their measured mean size, and 87% of the 1256 of a power of ten or more had the right sign. Within one oxidation state, the 564 changes were off by 118% of their measured mean size, and 85% of the 363 of a power of ten or more had the right sign. The check of ωB97M-V, whose marks were 2 powers of ten, 50% and 85%, was missed. "], "members": [{"member": "1-hydroxyethane-1,1-diphosphonate", "note": "[Cd(C₂H₅O₇P₂)(H₂O)₄]⁻ ⇌ [Cd(C₂H₄O₇P₂)(H₂O)₄]²⁻ + H⁺.", "ωB97M-V": 10.1, "PBE0-D3(BJ)": 12.7, "r²SCAN-D4": 11.2, "LC-ωPBE-D3(BJ)": 12.7}, {"member": "citrate", "note": "[Cd(C₆H₅O₇)(H₂O)₅]⁻ ⇌ [Cd(C₆H₅O₇)(OH)(H₂O)]²⁻ + 3 H₂O + H⁺.", "ωB97M-V": 9.2, "PBE0-D3(BJ)": 10.6, "r²SCAN-D4": 11.9, "LC-ωPBE-D3(BJ)": 9.2}], "agreement": {"margin": 0.5, "all methods": {"on_each_member's_sign": {"agree": 2, "disagree": 0}, "on_each_pair's_order": {"agree": 0, "disagree": 1}}, "PBE0-D3(BJ) against ωB97M-V": {"on_each_member's_sign": {"agree": 2, "disagree": 0}, "on_each_pair's_order": {"agree": 1, "disagree": 0}, "mean_difference": 2.0, "mean_absolute_difference_as_percent_of_the_mean_size": 20.7, "mean_absolute_difference_in_changes_between_members_as_percent_of_their_mean_size": 133.3}, "r²SCAN-D4 against ωB97M-V": {"on_each_member's_sign": {"agree": 2, "disagree": 0}, "on_each_pair's_order": {"agree": 0, "disagree": 1}, "mean_difference": 1.9, "mean_absolute_difference_as_percent_of_the_mean_size": 19.7, "mean_absolute_difference_in_changes_between_members_as_percent_of_their_mean_size": 177.8}, "LC-ωPBE-D3(BJ) against ωB97M-V": {"on_each_member's_sign": {"agree": 2, "disagree": 0}, "on_each_pair's_order": {"agree": 1, "disagree": 0}, "mean_difference": 1.3, "mean_absolute_difference_as_percent_of_the_mean_size": 13.5, "mean_absolute_difference_in_changes_between_members_as_percent_of_their_mean_size": 288.9}}}]}